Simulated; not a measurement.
{"series": "Br on the dangling bonds in a stack of SiO₂ on strained Si₀.₅Ge₀.₅(001)", "what_changes": "the site", "about": "These values are gathered from the members' own records, and the series may have further members that aren't given here. A pair of members is compared in the methods that have both. The methods disagree on it if two put it in opposite orders, each by more than any stated margin, and it's otherwise too close to tell if one is within that margin. Signs are counted likewise. A percentage is null where the mean size is within the margin. Agreement between methods doesn't show that they're right.", "quantities": [{"quantity": "the binding energy against the free atoms or radicals, in eV, with the Fermi level at mid-gap in Si₀.₅Ge₀.₅", "methods_and_checks": ["Plane-wave PAW DFT, with waves that fade out about a cutoff of 510 eV and end at 561, the one k-point (¼, ¼, ¼) and 0.01 eV of Gaussian smearing. The meta-GGA r²SCAN and the screened hybrid HSE06 each relaxed all the atoms, at a fixed lattice. The learned potential PET-MAD proposed the forms. Each defect is in its lowest held charge, and a group such as OH is whole unless a note says otherwise. A layer's band edges are calculated apart, in the same functional on a k-mesh, and lined up by the potential at its inner atoms. They are the bulk material's, and lack a thin layer's confinement, though a monolayer's are those of the lone sheet. A crystal's have r²SCAN's shift from spin–orbit coupling, which nothing else has, and a glass's lie in the tails of its bands. Against 10 measured activation energies of H₂'s reaction with dangling bonds and of the H's loss, with zero-point terms, HSE06 was 0.35 eV off on average (16% of their size). That missed our marks, but beat predicting no change between like cases. The others' mean misses were: HISS 0.36 eV (17%), r²SCAN 0.39 eV (18%). At the Si and Ge of a channel, its barriers counted from H₂ in the gas were on average 0.33 eV too low (21%), and its energies to free an H atom 0.48 eV too high (18%). Some of the measured barriers count from H₂ dissolved in the oxide, which could move that first error by 0.1 eV (6%) either way. Those are all in Si, SiGe, SiC or SiO₂, and no other material's, passivant's or step's energy was checked. r²SCAN's anharmonic X–H stretches were on average 2.6% from 12 measured ones, some of them on free surfaces. That failed our check, as it did no better between like cases than predicting no change. Against 10 measured levels of dangling bonds at Si and SiC under SiO₂, HSE06 was 0.58 eV off on average (28% of the gap). That failed our check, as it did no better between like cases than predicting no change. On Si its +1/0 levels were on average 0.31 eV too low (28%), and its 0/−1 levels 0.13 eV too high (12%). On SiC those of a C adatom over a second-layer C, which may not be the measured centre, were 2.01 eV too high (62%). Against 46 measured levels of main-group defects in bulk crystals, placed in the middle of such stacks' channels, HSE06 gave a value for 43, and was 0.13 eV off on average (7% of the gap). That missed our marks, but beat predicting no change between like cases. Against 24 measured levels of transition metals placed likewise, HSE06 was 0.18 eV off on average (13% of the gap). That passed our check. Against 9 measured levels in insulators, which are less surely assigned, HSE06 gave a value for 7, and was 0.54 eV off on average (8% of the insulator's calculated gap), mostly too low. That missed our marks, but beat predicting no change between like cases. Against 36 measured valence offsets at insulators, HSE06 was 0.73 eV off on average (36% of their size), mostly too low. That missed our marks, but beat predicting no change between like cases. HSE06's isotropic hyperfine couplings were a median of 22% from 9 measured ones. That missed our marks, but beat predicting no change between like cases. For SiO₂ on strained Si₀.₅Ge₀.₅(001), the HSE06 barrier for electrons from Si₀.₅Ge₀.₅ into amorphous SiO₂, as a mean over its interfaces, is 0.70 eV (23%) under one laboratory's measurement. On SiO₂ on strained Si₀.₅Ge₀.₅(001): The disorder of so small a cell leaves a built-in field of about 0.5 V/nm in the film, in HSE06, which shifts its levels with depth."], "members": [{"member": "a dangling bond on Si, backed by three O, at H113, 3.2 Å into the amorphous SiO₂ from interface 2, strained Si₀.₅Ge₀.₅(001) under SiO₂", "note": "The stack was built round an H atom at this site, so a larger passivant may have less room than one that was there as the insulator grew.", "HSE06": 4.2, "HISS": 4.23, "r²SCAN": 4.32}, {"member": "a dangling bond on Si, backed by two Si and one Ge, at H110, 0.8 Å into the Si₀.₅Ge₀.₅ from interface 2, strained Si₀.₅Ge₀.₅(001) under SiO₂", "note": "The stack was built round an H atom at this site, so a larger passivant may have less room than one that was there as the insulator grew.", "HSE06": 2.38, "HISS": 2.47, "r²SCAN": 2.57}], "agreement": {"margin": 0.05, "all methods": {"on_each_member's_sign": {"agree": 2, "disagree": 0}, "on_each_pair's_order": {"agree": 1, "disagree": 0}}, "HISS against HSE06": {"on_each_member's_sign": {"agree": 2, "disagree": 0}, "on_each_pair's_order": {"agree": 1, "disagree": 0}, "mean_difference": 0.06, "mean_absolute_difference_as_percent_of_the_mean_size": 1.8, "mean_absolute_difference_in_changes_between_members_as_percent_of_their_mean_size": 3.3}, "r²SCAN against HSE06": {"on_each_member's_sign": {"agree": 2, "disagree": 0}, "on_each_pair's_order": {"agree": 1, "disagree": 0}, "mean_difference": 0.155, "mean_absolute_difference_as_percent_of_the_mean_size": 4.7, "mean_absolute_difference_in_changes_between_members_as_percent_of_their_mean_size": 3.8}}}, {"quantity": "the energy that passivation takes up, in eV, with atoms exchanged with their elements and the Fermi level at mid-gap in Si₀.₅Ge₀.₅", "methods_and_checks": ["Plane-wave PAW DFT, with waves that fade out about a cutoff of 510 eV and end at 561, the one k-point (¼, ¼, ¼) and 0.01 eV of Gaussian smearing. The meta-GGA r²SCAN and the screened hybrid HSE06 each relaxed all the atoms, at a fixed lattice. The learned potential PET-MAD proposed the forms. Each defect is in its lowest held charge, and a group such as OH is whole unless a note says otherwise. A layer's band edges are calculated apart, in the same functional on a k-mesh, and lined up by the potential at its inner atoms. They are the bulk material's, and lack a thin layer's confinement, though a monolayer's are those of the lone sheet. A crystal's have r²SCAN's shift from spin–orbit coupling, which nothing else has, and a glass's lie in the tails of its bands. Against 10 measured activation energies of H₂'s reaction with dangling bonds and of the H's loss, with zero-point terms, HSE06 was 0.35 eV off on average (16% of their size). That missed our marks, but beat predicting no change between like cases. The others' mean misses were: HISS 0.36 eV (17%), r²SCAN 0.39 eV (18%). At the Si and Ge of a channel, its barriers counted from H₂ in the gas were on average 0.33 eV too low (21%), and its energies to free an H atom 0.48 eV too high (18%). Some of the measured barriers count from H₂ dissolved in the oxide, which could move that first error by 0.1 eV (6%) either way. Those are all in Si, SiGe, SiC or SiO₂, and no other material's, passivant's or step's energy was checked. r²SCAN's anharmonic X–H stretches were on average 2.6% from 12 measured ones, some of them on free surfaces. That failed our check, as it did no better between like cases than predicting no change. Against 10 measured levels of dangling bonds at Si and SiC under SiO₂, HSE06 was 0.58 eV off on average (28% of the gap). That failed our check, as it did no better between like cases than predicting no change. On Si its +1/0 levels were on average 0.31 eV too low (28%), and its 0/−1 levels 0.13 eV too high (12%). On SiC those of a C adatom over a second-layer C, which may not be the measured centre, were 2.01 eV too high (62%). Against 46 measured levels of main-group defects in bulk crystals, placed in the middle of such stacks' channels, HSE06 gave a value for 43, and was 0.13 eV off on average (7% of the gap). That missed our marks, but beat predicting no change between like cases. Against 24 measured levels of transition metals placed likewise, HSE06 was 0.18 eV off on average (13% of the gap). That passed our check. Against 9 measured levels in insulators, which are less surely assigned, HSE06 gave a value for 7, and was 0.54 eV off on average (8% of the insulator's calculated gap), mostly too low. That missed our marks, but beat predicting no change between like cases. Against 36 measured valence offsets at insulators, HSE06 was 0.73 eV off on average (36% of their size), mostly too low. That missed our marks, but beat predicting no change between like cases. HSE06's isotropic hyperfine couplings were a median of 22% from 9 measured ones. That missed our marks, but beat predicting no change between like cases. For SiO₂ on strained Si₀.₅Ge₀.₅(001), the HSE06 barrier for electrons from Si₀.₅Ge₀.₅ into amorphous SiO₂, as a mean over its interfaces, is 0.70 eV (23%) under one laboratory's measurement. On SiO₂ on strained Si₀.₅Ge₀.₅(001): The disorder of so small a cell leaves a built-in field of about 0.5 V/nm in the film, in HSE06, which shifts its levels with depth."], "members": [{"member": "a dangling bond on Si, backed by three O, at H113, 3.2 Å into the amorphous SiO₂ from interface 2, strained Si₀.₅Ge₀.₅(001) under SiO₂", "note": "The stack was built round an H atom at this site, so a larger passivant may have less room than one that was there as the insulator grew.", "HSE06": -3.06, "HISS": -3.17, "r²SCAN": -3.17}, {"member": "a dangling bond on Si, backed by two Si and one Ge, at H110, 0.8 Å into the Si₀.₅Ge₀.₅ from interface 2, strained Si₀.₅Ge₀.₅(001) under SiO₂", "note": "The stack was built round an H atom at this site, so a larger passivant may have less room than one that was there as the insulator grew.", "HSE06": -1.24, "HISS": -1.41, "r²SCAN": -1.42}], "agreement": {"margin": 0.05, "all methods": {"on_each_member's_sign": {"agree": 2, "disagree": 0}, "on_each_pair's_order": {"agree": 1, "disagree": 0}}, "HISS against HSE06": {"on_each_member's_sign": {"agree": 2, "disagree": 0}, "on_each_pair's_order": {"agree": 1, "disagree": 0}, "mean_difference": -0.14, "mean_absolute_difference_as_percent_of_the_mean_size": 6.5, "mean_absolute_difference_in_changes_between_members_as_percent_of_their_mean_size": 3.3}, "r²SCAN against HSE06": {"on_each_member's_sign": {"agree": 2, "disagree": 0}, "on_each_pair's_order": {"agree": 1, "disagree": 0}, "mean_difference": -0.145, "mean_absolute_difference_as_percent_of_the_mean_size": 6.7, "mean_absolute_difference_in_changes_between_members_as_percent_of_their_mean_size": 3.8}}}]}